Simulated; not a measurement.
{"formula": "PbCO3", "space_group": "Pnma", "property": "relaxed structure and ground state", "method": {"name": "r²SCAN+rVV10", "program": "dft", "spin_orbit_shift_from": {"band gap": "r²SCAN+rVV10+SOC", "formation energy": "r²SCAN+rVV10+SOC"}, "in_general": "The crystal is relaxed with density functional theory in a plane-wave PAW code, using r²SCAN+rVV10, with spin. That is r²SCAN, a meta-GGA functional, with the nonlocal rVV10 term for dispersion forces. DFT starts from a learned potential's guess (PET-MAD or PET-OMat) where that lies near the starting structure, and from the starting structure too where the guess goes far. A few collinear magnetic orders are tried wherever a moment survives, and the relaxation keeps the starting symmetry unless such an order lowers it. All this is at 0 K, for perfectly ordered crystals, without zero-point energy, spin–orbit coupling or a Hubbard U."}, "structure": {"cell": {"a": 5.989, "b": 5.174, "c": 8.515}, "sites": [["Pb", "4c", 0.2449, 0.25, 0.0831], ["C", "4c", 0.0917, 0.25, 0.7402], ["O", "4c", 0.1008, 0.25, 0.589], ["O", "8d", 0.0937, 0.0345, 0.8162]], "relaxed_in": "r²SCAN+rVV10", "starting_structure": "a measured one from the Crystallography Open Database", "before_relaxation": {"space_group": "Pnma", "cell": {"a": 6.141, "b": 5.179, "c": 8.492}, "sites": [["Pb", "4c", 0.2456, 0.25, 0.083], ["C", "4c", 0.0872, 0.25, 0.7378], ["O", "4c", 0.0965, 0.25, 0.587], ["O", "8d", 0.0889, 0.0356, 0.814]]}}, "values": {"volume_Å3_per_atom": 13.19, "density_g_per_cm3": 6.73, "formation_energy_eV_per_atom": -1.531, "cohesive_energy_eV_per_atom": 5.4, "band_gap_eV": 3.64, "least_direct_gap_eV": 3.71, "formation_energy_with_spin_orbit_eV_per_atom": -1.458, "band_gap_with_spin_orbit_eV": 3.4, "magnetic_order": "none"}, "measured": ["Measured at an unlisted temperature: a = 6.141 Å, b = 5.179 Å and c = 8.492 Å (Chevrier et al., Zeitschrift für Kristallographie, 1992; COD 9008411). The relaxed volume is 2.3% smaller. In the measured cell, the relaxed fractional coordinates put every atom within 0.04 Å of its measured place."], "notes_on_the_results": {"notes": ["Relaxed PbCO₃: space group Pnma, 20 atoms in the primitive cell, 13.19 Å³ per atom, 6.73 g/cm³", "Neighbours: Pb has 9 O at 2.59 to 2.75 Å. C has 3 O at 1.29 Å. O1 has 1 C at 1.29 Å and 3 Pb (1 at 2.59 and 2 at 2.75 Å). O2 has 1 C at 1.29 Å and 3 Pb (2 at 2.65 and 1 at 2.69 Å). The shortest Pb–C distance is 3.06 Å.", "Formation energy: −1.531 eV per atom, from fcc Pb (space group Fm-3m), graphite (space group P6_3/mmc) and O₂ molecules.", "Magnetism: no moments survive from a start with parallel spins.", "Band gap (r²SCAN+rVV10): 3.64 eV, indirect, from a point near k = (0, 0.25, 0) to Γ. The least direct gap is 3.71 eV, at Γ. Here k is in the reciprocal axes of the conventional cell.", "Band gap in r²SCAN+rVV10, with spin–orbit coupling: 3.40 eV, against 3.64 eV without it. With it the least direct gap is 3.47 eV.", "In r²SCAN+rVV10 the coupling raises the formation energy by 0.073 eV per atom, to −1.458."]}, "run_times": {"this_calculation": ["r²SCAN+rVV10 single point, 2 runs (20 atoms): 10 s (24 k-points) and 15 s (36 k-points, spin-polarised) on 4 vCPUs (Intel Xeon).", "r²SCAN+rVV10 relaxation, 2 runs (20 atoms): 12 s (36 k-points, 11 steps) and 18 s (150 k-points, 2 steps) on 16 vCPUs (Intel Xeon).", "r²SCAN+rVV10 single point with band energies (20 atoms, 36 k-points, bands at 71 k-points): 6 s on 16 vCPUs (AMD EPYC).", "r²SCAN+rVV10 single point with band energies (20 atoms, 36 k-points, bands at 11 k-points): 12 s on 4 vCPUs (Intel Xeon).", "r²SCAN+rVV10+SOC single point with band energies, 2 runs (20 atoms, 24 k-points): 11 s (with a search for the band edges over many further k-points) and 12 s (bands at 13 k-points) on 16 vCPUs.", "Together these used 18 vCPU-minutes."]}}